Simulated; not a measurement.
{"material": "amorphous SiO₂/largely crystalline HfO₂ with an oxide layer of 50% Ge and 50% Zr", "family": "dipole layers between amorphous silica and largely crystalline hafnia", "design": {"dopant": "Ge", "codopant": "Zr", "share": 50}, "added_cations_1e14_per_cm2": {"Ge": 3.63, "Zr": 3.63}, "method": "Learned potentials made this structure. NEP89 quenched the two films, and PET-MAD relaxed them, and then, with every mass set to 25 u, melted the middle of the stack at 5000 K, held it at 3200 K for 4.5 ps, cooled it to 1400 K in 9 ps and then to 100 K, and relaxed it. r²SCAN at 500 eV (PAW, Γ point, dipole correction) then relaxed it for up to 12 steps, towards 0.12 eV/Å. Atoms tagged 0 stayed where the potentials put them, and those tagged 2 moved as one body. The undoped stacks' and crystalline oxides' values were calculated beforehand in the DFT code, with the same PAW files. A threshold shift is the vacuum step of a blank, which is the same stack with a layer of HfO₂, less this stack's.", "check_against_measurements": "This method missed its check: for six elements, differences between mean shifts were 0.32 V off, where 0.25 was allowed and predicting no change gives 0.44. That supports a large change's direction, and not its size. The other quantities are unchecked. No measured shift was compared for Ge. No measured shift was compared for Zr.", "limits": "There is no silicon channel, gate metal or fixed charge, and the layer was put at the interface by hand. The potentials have no explicit long-range electrostatics. PET-MAD's energies favour large dipoles more than r²SCAN's do, so it probably exaggerates differences between layers. The slab's free faces can set its gap. The melt's height is fixed by an assumed volume for each oxide, which the added thickness mostly repeats.", "note": "This is one small glass. Its step scatters from glass to glass by 0.6 to 1.2 V, depending on the layer, so only the mean of many is a prediction. A state's shares are as the DFT code divides it among the atoms, and another division would give other shares.", "zero_of_the_shifts": "The blank only adds HfO₂ to HfO₂, which should shift nothing, yet its vacuum step lies 0.26 ± 0.05 V from that of the stack with no layer, for an unknown cause. So the zero of these shifts is unsure by about that much, and those from the blank were mostly more negative than the measured ones. This layer's mean shift is negative from the blank and positive from the stack with no layer, so the calculation doesn't show which way it moves a threshold.", "threshold_shift_of_all_cells_V": {"mean": -0.046, "standard_error": 0.062, "cells": 127, "mean_from_the_stack_with_no_layer": 0.218}, "r2SCAN": {"vacuum_step_hafnia_less_silica_eV": -2.084, "slab_gap_eV": 4.133, "highest_filled_state_shares": {"Si": 0.01, "O": 0.93, "Hf": 0.0, "Zr": 0.04, "Ge": 0.01}, "lowest_empty_state_shares": {"Si": 0.0, "O": 0.4, "Hf": 0.59, "Zr": 0.01, "Ge": 0.0}, "threshold_shift_V": -0.058, "largest_force_left_eV_per_angstrom": 0.12, "dopants": {"Ge": {"effective_coordination_number": 3.99, "oxygen_bond_angstrom": 1.752, "share_of_its_oxygens_on_Si": 0.5, "share_of_its_oxygens_on_Hf": 0.21}, "Zr": {"effective_coordination_number": 5.45, "oxygen_bond_angstrom": 2.095, "share_of_its_oxygens_on_Si": 0.29, "share_of_its_oxygens_on_Hf": 0.59}}, "Si_O_Si_bridges": 40, "oxygens_on_one_Si": 16, "O_O_bonds": 0}, "structure_from_the_learned_potentials": {"cell_angstrom": [10.5, 10.5, 29.0], "elements": "Si Si O O O Si O Si Si O O Si O O Si O O O O O O Si O O Si Si Si Si O O O Si O O O O Si O Si O O O O O Si O O O Si O O Si O Si O O Si O O O Si O Si O O O O O Si O Si O Hf O Hf O O O O O O O O O Hf Hf Hf Hf O O O O O O O Hf Hf Hf O O O O O Hf Hf O O O O Hf O Hf O O O Hf O Hf Hf O Hf O O Hf O O O O Hf Hf Hf O Hf O O O O O Hf O Hf O O O O O O Zr O O O Zr Ge O O Zr O O O Ge O O O O Ge Zr O Ge", "tags": "110100111011100001001011010000100110001000000011011111000101111100111011111111111121212121222112112221222221222212122122121212212121112121111222111111111111111111111111", "positions_angstrom": [[8.933, 8.094, 12.95], [5.646, 7.472, 9.378], [6.332, 1.3, 5.092], [2.934, 3.349, 13.574], [5.314, 8.679, 8.299], [4.929, 1.329, 5.946], [2.102, 9.51, 11.963], [8.596, 4.041, 10.395], [9.764, 2.179, 12.448], [9.841, 3.925, 6.819], [7.252, 4.504, 11.194], [7.171, 0.903, 12.573], [1.794, 3.479, 11.199], [1.359, 10.039, 5.339], [8.41, 9.022, 7.286], [3.289, 8.158, 5.519], [5.456, 6.79, 6.315], [5.869, 4.887, 13.31], [3.045, 9.826, 7.532], [9.927, 9.384, 6.857], [4.401, 6.547, 9.899], [8.284, 3.799, 7.281], [4.48, 3.825, 11.424], [9.983, 3.352, 13.577], [10.483, 0.13, 5.984], [0.847, 9.668, 15.856], [7.74, 1.018, 5.866], [6.879, 6.454, 7.01], [4.402, 2.863, 6.026], [0.426, 1.409, 6.854], [9.114, 2.647, 11.047], [3.821, 6.833, 6.298], [3.861, 0.31, 5.255], [4.229, 4.808, 15.32], [1.641, 5.139, 15.005], [8.003, 7.577, 6.681], [0.567, 2.962, 7.245], [3.082, 6.84, 7.776], [0.937, 4.129, 9.985], [7.867, 2.301, 6.853], [8.279, 9.181, 8.878], [9.19, 0.723, 5.113], [6.716, 6.516, 8.629], [3.444, 5.372, 5.672], [4.472, 10.071, 8.305], [1.948, 3.514, 6.671], [6.376, 2.303, 12.31], [4.091, 10.414, 9.829], [2.856, 9.693, 5.901], [6.616, 0.296, 13.991], [10.024, 4.856, 10.41], [3.343, 5.765, 8.933], [6.41, 8.187, 10.576], [5.219, 5.782, 14.497], [8.104, 3.951, 8.873], [0.556, 2.949, 8.863], [3.469, 4.04, 6.621], [8.654, 1.236, 13.1], [7.447, 10.14, 6.648], [4.872, 9.568, 12.397], [6.002, 3.88, 12.059], [0.559, 1.27, 12.175], [3.145, 3.046, 12.0], [9.727, 6.76, 13.488], [3.98, 4.497, 8.126], [5.157, 0.792, 7.479], [1.91, 5.345, 9.516], [7.381, 10.488, 11.22], [2.824, 4.06, 15.02], [7.414, 4.981, 6.585], [7.772, 9.07, 10.463], [8.876, 8.241, 11.31], [7.662, 6.438, 19.779], [0.71, 8.032, 18.362], [7.739, 1.193, 19.711], [2.686, 2.95, 16.222], [7.653, 10.415, 18.03], [5.927, 2.513, 20.199], [7.702, 4.277, 15.104], [9.621, 0.013, 19.588], [4.207, 4.932, 18.218], [9.457, 2.519, 20.236], [2.428, 9.51, 23.899], [6.003, 5.181, 19.964], [2.426, 2.826, 22.374], [0.216, 6.461, 15.152], [5.925, 8.075, 22.379], [9.309, 8.964, 18.302], [4.176, 6.671, 21.893], [4.129, 2.438, 18.356], [9.427, 9.506, 23.904], [7.675, 9.193, 22.087], [2.425, 1.45, 23.846], [0.833, 5.103, 18.228], [9.105, 6.734, 16.326], [4.178, 0.16, 23.471], [2.557, 8.984, 18.533], [9.587, 3.823, 18.361], [2.426, 6.7, 23.849], [0.676, 9.193, 22.084], [0.679, 6.672, 21.892], [6.2, 9.269, 16.264], [0.676, 3.943, 22.081], [5.926, 2.826, 22.374], [7.677, 0.159, 23.472], [2.424, 4.258, 23.9], [7.674, 6.673, 21.893], [2.47, 5.281, 20.041], [4.175, 1.422, 21.89], [7.676, 5.41, 23.472], [0.678, 1.421, 21.888], [9.426, 2.826, 22.373], [9.396, 7.775, 20.199], [5.927, 4.254, 23.903], [5.971, 0.002, 19.887], [4.176, 5.41, 23.475], [7.677, 1.422, 21.889], [4.216, 1.099, 19.817], [0.677, 5.409, 23.472], [9.426, 6.696, 23.847], [0.692, 1.287, 19.848], [4.176, 3.944, 22.086], [2.462, 7.786, 20.238], [9.426, 8.076, 22.378], [2.345, 0.021, 19.844], [4.179, 9.196, 22.082], [9.426, 1.446, 23.842], [9.978, 9.296, 13.353], [2.427, 8.076, 22.377], [2.455, 3.84, 18.535], [0.677, 0.16, 23.47], [5.912, 7.75, 20.196], [4.22, 6.361, 19.765], [1.881, 10.236, 17.019], [5.926, 9.504, 23.908], [5.663, 1.77, 16.419], [9.427, 4.256, 23.901], [2.427, 2.58, 20.243], [5.876, 3.726, 18.535], [9.374, 5.272, 19.785], [0.696, 6.467, 19.755], [5.927, 1.444, 23.841], [7.677, 3.944, 22.084], [5.923, 6.695, 23.849], [7.737, 2.655, 18.335], [6.262, 6.394, 15.624], [3.402, 1.478, 11.924], [5.51, 8.895, 14.159], [9.926, 4.165, 16.376], [9.866, 9.685, 16.525], [7.464, 8.262, 13.592], [7.157, 0.609, 15.991], [7.731, 5.678, 16.187], [7.482, 5.102, 17.874], [4.546, 7.138, 13.974], [3.715, 1.037, 16.348], [4.17, 7.766, 18.248], [4.195, 10.331, 18.085], [1.237, 0.184, 14.641], [0.877, 10.248, 12.967], [1.194, 8.12, 15.481], [0.708, 2.524, 18.301], [8.811, 1.691, 15.753], [7.63, 7.814, 18.291], [9.138, 3.25, 15.122], [5.929, 9.042, 18.33], [4.077, 10.277, 15.013], [3.623, 10.322, 11.514]]}, "structure_after_r2SCAN": {"cell_angstrom": [10.5, 10.5, 29.0], "elements": "Si Si O O O Si O Si Si O O Si O O Si O O O O O O Si O O Si Si Si Si O O O Si O O O O Si O Si O O O O O Si O O O Si O O Si O Si O O Si O O O Si O Si O O O O O Si O Si O Hf O Hf O O O O O O O O O Hf Hf Hf Hf O O O O O O O Hf Hf Hf O O O O O Hf Hf O O O O Hf O Hf O O O Hf O Hf Hf O Hf O O Hf O O O O Hf Hf Hf O Hf O O O O O Hf O Hf O O O O O O Zr O O O Zr Ge O O Zr O O O Ge O O O O Ge Zr O Ge", "tags": "110100111011100001001011010000100110001000000011011111000101111100111011111111111121212121222112112221222221222212122122121212212121112121111222111111111111111111111111", "positions_angstrom": [[9.086, 7.797, 12.752], [5.654, 7.473, 9.374], [6.332, 1.3, 5.092], [3.097, 3.239, 13.503], [5.314, 8.679, 8.299], [4.929, 1.329, 5.946], [2.271, 9.22, 11.914], [8.655, 3.909, 10.376], [9.953, 1.95, 12.232], [9.841, 3.925, 6.819], [7.315, 4.215, 11.244], [7.275, 0.74, 12.598], [1.816, 3.321, 11.178], [1.359, 10.039, 5.339], [8.41, 9.022, 7.286], [3.289, 8.158, 5.519], [5.456, 6.79, 6.315], [5.882, 4.52, 13.323], [3.045, 9.826, 7.532], [9.927, 9.384, 6.857], [4.403, 6.556, 9.902], [8.284, 3.799, 7.281], [4.537, 3.567, 11.314], [10.489, 2.925, 13.449], [10.483, 0.13, 5.984], [1.113, 9.278, 15.681], [7.74, 1.018, 5.866], [6.879, 6.454, 7.01], [4.402, 2.863, 6.026], [0.426, 1.409, 6.854], [9.269, 2.484, 10.878], [3.821, 6.833, 6.298], [3.861, 0.31, 5.255], [4.294, 4.628, 15.365], [1.711, 4.771, 15.052], [8.003, 7.577, 6.681], [0.567, 2.962, 7.245], [3.082, 6.84, 7.776], [0.969, 4.078, 10.005], [7.867, 2.301, 6.853], [8.279, 9.181, 8.878], [9.19, 0.723, 5.113], [6.716, 6.516, 8.629], [3.444, 5.372, 5.672], [4.472, 10.071, 8.305], [1.948, 3.514, 6.671], [6.298, 1.993, 12.29], [4.136, 10.425, 9.834], [2.856, 9.693, 5.901], [6.912, 0.025, 14.016], [10.051, 4.779, 10.47], [3.348, 5.765, 8.937], [6.459, 8.142, 10.577], [5.397, 5.464, 14.537], [8.104, 3.951, 8.873], [0.556, 2.949, 8.863], [3.469, 4.04, 6.621], [8.69, 1.377, 13.057], [7.447, 10.14, 6.648], [5.028, 9.482, 12.345], [6.027, 3.585, 12.031], [0.49, 0.79, 11.856], [3.188, 2.866, 11.944], [9.9, 6.449, 13.186], [3.98, 4.497, 8.126], [5.157, 0.792, 7.479], [1.948, 5.305, 9.578], [7.606, 10.337, 11.282], [2.971, 3.779, 15.003], [7.414, 4.981, 6.585], [7.859, 8.953, 10.44], [8.995, 8.032, 11.135], [7.939, 5.688, 19.573], [1.035, 7.325, 18.107], [8.065, 0.446, 19.55], [2.93, 2.565, 16.122], [7.972, 9.694, 17.889], [6.225, 1.757, 19.958], [8.055, 3.722, 14.763], [9.942, -0.727, 19.412], [4.516, 4.179, 18.074], [9.766, 1.771, 20.062], [2.746, 8.744, 23.71], [6.334, 4.44, 19.738], [2.743, 2.06, 22.184], [0.437, 6.197, 14.829], [6.243, 7.309, 22.19], [9.617, 8.235, 18.114], [4.494, 5.906, 21.704], [4.292, 1.696, 18.226], [9.745, 8.74, 23.715], [7.993, 8.428, 21.897], [2.743, 0.684, 23.657], [1.111, 4.391, 18.095], [9.412, 6.128, 16.093], [4.496, -0.605, 23.282], [2.868, 8.275, 18.302], [9.883, 3.093, 18.198], [2.744, 5.935, 23.66], [0.994, 8.428, 21.894], [0.997, 5.907, 21.703], [6.474, 8.829, 16.084], [0.994, 3.178, 21.892], [6.244, 2.061, 22.184], [7.995, -0.606, 23.283], [2.741, 3.493, 23.711], [7.992, 5.908, 21.704], [2.785, 4.599, 19.887], [4.493, 0.657, 21.7], [7.994, 4.644, 23.283], [0.996, 0.656, 21.699], [9.744, 2.06, 22.184], [9.731, 7.063, 19.994], [6.245, 3.489, 23.714], [6.274, -0.76, 19.699], [4.493, 4.644, 23.285], [7.995, 0.656, 21.7], [4.522, 0.33, 19.649], [0.995, 4.644, 23.282], [9.744, 5.931, 23.657], [1.011, 0.552, 19.658], [4.494, 3.178, 21.896], [2.77, 7.096, 20.02], [9.744, 7.31, 22.188], [2.652, -0.72, 19.644], [4.497, 8.43, 21.893], [9.744, 0.68, 23.653], [10.071, 9.014, 13.259], [2.745, 7.311, 22.187], [2.726, 3.166, 18.416], [0.995, -0.605, 23.28], [6.221, 7.008, 20.019], [4.57, 5.629, 19.564], [2.183, 9.726, 16.861], [6.243, 8.738, 23.718], [5.978, 1.48, 16.483], [9.745, 3.491, 23.712], [2.699, 1.85, 20.102], [6.154, 2.914, 18.237], [9.652, 4.562, 19.609], [0.999, 5.774, 19.559], [6.245, 0.678, 23.652], [7.995, 3.178, 21.894], [6.241, 5.93, 23.659], [8.081, 1.851, 18.122], [6.59, 5.815, 15.605], [3.286, 1.272, 11.994], [5.772, 8.636, 14.008], [10.082, 3.448, 16.271], [10.178, 9.12, 16.413], [7.627, 7.927, 13.412], [7.454, 0.216, 16.045], [8.069, 4.994, 15.992], [7.793, 4.348, 17.647], [4.839, 6.883, 14.043], [3.886, 0.613, 16.305], [4.487, 7.063, 18.047], [4.5, 9.647, 17.878], [1.382, -0.104, 14.512], [0.978, 9.942, 12.84], [1.508, 7.795, 15.144], [1.027, 1.803, 18.126], [9.151, 1.064, 15.553], [7.925, 7.094, 18.09], [9.451, 2.631, 14.867], [6.23, 8.342, 18.088], [4.388, 10.025, 14.916], [3.716, 10.176, 11.507]]}, "run_times": ["melt and quench of 2 cells with the learned potential PET-MAD, 64 runs (168 atoms): 2,109 to 6,136 s each on 4 vCPUs (AMD EPYC, Intel Xeon).", "r²SCAN relaxation, 128 runs (168 atoms): 109 to 1,569 s each on 16 vCPUs (AMD EPYC, Intel Xeon).", "HSE06 single point, 4 runs (168 atoms): 424 to 1,477 s each on 16 vCPUs (AMD EPYC, Intel Xeon)."]}